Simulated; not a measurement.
{"formula": "TiSi2", "space_group": "Fddd", "property": "the elastic constants, and the bulk, shear and Young's moduli", "method": {"name": "small strains, starting from the crystal as relaxed in optB86b-vdW", "program": "VASP 6.6.1", "run_in": "optB86b-vdW", "as_run": ["VASP strained the relaxed crystal, in optB86b-vdW."], "in_general": "The cell is strained slightly along each independent direction, its atoms are relaxed, and the elastic constants are read from the stresses, in the ground state's own method and magnetic order. The moduli are Hill's means for a dense polycrystal at 0 K. They say how a perfect crystal gives at first, and nothing of when it yields or breaks. Our DFT code, VASP or ABINIT gives the forces and stresses, and our own scripts fit the constants to them. Outside our DFT code they also relax the atoms, and they correct VASP's stress for its cutoff."}, "notes": ["VASP strained the relaxed crystal, in optB86b-vdW."], "values": {"bulk_modulus_in_GPa": 144, "shear_modulus_in_GPa": 113, "Young's_modulus_in_GPa": 269}, "structure": {"origin_choice": 2, "cell": {"a": 4.799, "b": 8.247, "c": 8.545}, "sites": [["Ti", "8a", 0.125, 0.125, 0.125], ["Si", "16f", 0.125, 0.4613, 0.125]], "relaxed_in": "optB86b-vdW", "starting_structure": "a measured one from the Crystallography Open Database"}, "notes_on_the_results": {"notes": ["Elastic constants in GPa (atoms relaxed under strains of about 2%, x along a and y in the plane of a and b): C₁₁ = 311, C₁₂ = 28.6, C₁₃ = 85.1, C₂₂ = 314, C₂₃ = 28.5, C₃₃ = 400, C₄₄ = 72.0, C₅₅ = 105, C₆₆ = 115.", "A polycrystal, by Hill's mean: bulk modulus 144 GPa, shear modulus 113 GPa, Young's modulus 269 GPa, Poisson's ratio 0.19."]}, "run_times": {"this_calculation": ["The learned potential PET-OMat, finite-difference Hessian to precondition DFT's relaxation, 6 runs (6 atoms): 8 to 9 s each on 4 vCPUs (Intel Xeon), summing to 49 s.", "VASP, optB86b-vdW relaxation in a fixed cell for the elastic constants, 6 runs (6 atoms, 14×14×14 k-mesh): from 6.4 min to 20 min (both of those: 3 steps) on 16 vCPUs, summing to 56 min.", "Together these used 15 vCPU-hours."]}}